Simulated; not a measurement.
{"formula": "Au7Zn2Ga", "space_group": "C2/c", "property": "plasma frequency and Fermi velocity", "method": {"name": "r²SCAN", "program": "The DFT code and BoltzTraP2 26.3.1", "known_error": "In our tests on 28 metals, its plasma frequencies missed the measured ones by 13% in the median and were mostly too high, most of all in the magnets Fe and FeSn, at 1.7 and 2.6 times the measured."}, "notes": ["The sums over the Fermi surface are at 300 K, without spin–orbit coupling. The plasma frequency is Drude's, unscreened. All electrons are taken to have one mean free path λ, which isn't calculated. Correlations that make electrons heavier are left out."], "caution": "Some of these results are doubtful; see the notes after them.", "values": {"plasma_frequency_eV": 5.97, "rms_fermi_velocity_1e5_m_per_s": 9.31, "resistivity_times_mean_free_path_1e-16_ohm_m2": 13.6, "lowest_plasma_frequency_eV": 5.67, "highest_plasma_frequency_eV": 6.28, "resistivity_times_mean_free_path_along_best_axis_1e-16_ohm_m2": 12.4, "resistivity_times_mean_free_path_along_worst_axis_1e-16_ohm_m2": 14.9}, "structure": {"cell": {"a": 14.05, "b": 5.613, "c": 9.381, "beta": 115.12}, "sites": [["Au", "4e", 0, 0.1187, 0.25], ["Au", "8f", 0.0976, 0.3, 0.5728], ["Au", "8f", 0.1198, 0.1918, 0.027], ["Au", "8f", 0.1916, 0.4222, 0.3606], ["Zn", "8f", 0.2048, 0.0442, 0.8279], ["Ga", "4e", 0, 0.6029, 0.25]], "relaxed_in": "r²SCAN", "starting_structure": "a calculated one from the Alexandria database"}, "ground_state": {"method": "r²SCAN", "program": "dft", "energy_above_hull_meV_per_atom": 29, "magnetic_order": "none"}, "notes_on_the_results": {"notes": ["The plasma frequency is 6.28 eV at 21° from [101], 5.94 at 3° from [10−1] and 5.67 along b, with a root mean square of 5.97. On their own k-mesh, these sums have 0.26 states per eV and atom at the Fermi level.", "The resistivity times λ is 12.4 × 10⁻¹⁶ Ω m² at 17° from the normal to the bc plane, 13.8 at 17° from c and 14.9 along b, with a harmonic mean of 13.6.", "A check of the slopes at some points suggests that the interpolation makes the plasma frequency about 3% too low."]}, "run_times": {"this_property": ["r²SCAN single point with band energies, 34 runs (20 atoms, 144 k-points): from 30 s (bands at 69 k-points) to 6.7 min (bands at 609 k-points) on 16 vCPUs, summing to 63 min.", "BoltzTraP2, band interpolation and Boltzmann transport, 4 runs (20 atoms): from 8 s (7 bands, 69 irreducible k-points) to 21 s (8 bands, 1,326 irreducible k-points) on 4 vCPUs, summing to 50 s.", "BoltzTraP2, band interpolation and Boltzmann transport, 2 runs (20 atoms, 8 bands): 2.5 min (3,634 irreducible k-points) and 7.2 min (10,353 irreducible k-points) on 32 vCPUs (AMD EPYC).", "Together these used 22 vCPU-hours."]}}